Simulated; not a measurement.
{"formula": "Sc5Cu2Bi", "space_group": "I4/mcm", "property": "plasma frequency and Fermi velocity", "method": {"name": "r²SCAN", "program": "The DFT code and BoltzTraP2 26.3.1", "known_error": "In our tests on 28 metals, its plasma frequencies missed the measured ones by 13% in the median and were mostly too high, most of all in the magnets Fe and FeSn, at 1.7 and 2.6 times the measured."}, "notes": ["BoltzTraP2 interpolated the bands from 1183 irreducible k-points. The sums over the Fermi surface are at 300 K, without spin–orbit coupling. The plasma frequency is Drude's, unscreened. All electrons are taken to have one mean free path λ, which isn't calculated. Correlations that make electrons heavier are left out."], "values": {"plasma_frequency_eV": 1.88, "rms_fermi_velocity_1e5_m_per_s": 1.58, "resistivity_times_mean_free_path_1e-16_ohm_m2": 25.1, "lowest_plasma_frequency_eV": 1.6, "highest_plasma_frequency_eV": 2.35, "resistivity_times_mean_free_path_along_best_axis_1e-16_ohm_m2": 17.9, "resistivity_times_mean_free_path_along_worst_axis_1e-16_ohm_m2": 31.3}, "structure": {"cell": {"a": 7.453, "c": 12.124}, "sites": [["Sc", "4c", 0, 0, 0], ["Sc", "16l", 0.1552, 0.6552, 0.1366], ["Cu", "8h", 0.3687, 0.8687, 0], ["Bi", "4a", 0, 0, 0.25]], "relaxed_in": "r²SCAN", "starting_structure": "a calculated one from the Alexandria database"}, "ground_state": {"method": "r²SCAN", "program": "dft", "energy_above_hull_meV_per_atom": 17, "magnetic_order": "none"}, "notes_on_the_results": {"notes": ["The plasma frequency is 1.60 eV in the ab plane and 2.35 along c, with a root mean square of 1.88. On their own k-mesh, these sums have 1.14 states per eV and atom at the Fermi level.", "The resistivity times λ is 31.3 × 10⁻¹⁶ Ω m² in the ab plane and 17.9 along c, with a harmonic mean of 25.1."]}, "run_times": {"this_property": ["r²SCAN single point with band energies, 10 runs (16 atoms, 128 k-points): from 20 s (bands at 66 k-points) to 99 s (bands at 320 k-points) on 16 vCPUs, summing to 8.4 min.", "BoltzTraP2, band interpolation and Boltzmann transport, 5 runs (16 atoms, 10 bands): from 4 s (30 irreducible k-points) to 13 s (1,183 irreducible k-points) on 4 vCPUs (Intel Xeon), summing to 30 s.", "Together these used 2.3 vCPU-hours."]}}